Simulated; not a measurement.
{"formula": "RhPoBr", "space_group": "C2/m", "property": "relaxed structure and formation energy", "method": {"name": "r²SCAN+rVV10", "program": "our DFT code", "known_error": "On layered crystals in our tests, it missed measured formation enthalpies by 0.08 eV per atom and volumes by 1.9% on average."}, "notes": ["A learned potential took the relaxation's first steps, and DFT finished it. No distortion of lower symmetry was looked for, except any that an order of spins or orbitals brings, so the crystal may be unstable against one.", "The values with spin–orbit coupling rest on a further run, with no atom moved. All the others leave it out. In our tests on six compounds, our DFT code and VASP differed by 0.01 eV per atom on average in the coupling's effect on the formation energy.", "The hull is built from a list of measured and predicted phases of these elements, in the same method. Most of those were relaxed by a learned potential and then loosely by DFT, which in a few left the potential's cell as it was.", "In our tests the cohesive energies of 22 transition metals missed by 0.4 eV per atom on average, and a compound carries its elements' errors in proportion.", "Without spin–orbit coupling, which lowers free atoms of Tl, Pb, Bi and Po, the cohesive energy is too high.", "The density takes Po's mass number as 209.", "Our list of phases has no other structure of this formula, so none was compared.", "Nearly all the compounds of Po from which the hull is built are copies of like elements' compounds, so a missing competing phase is likelier than usual.", "Polonium has no stable isotope, so this crystal is radioactive."], "caution": "Some of these results are doubtful; see the notes after them.", "values": {"formation_energy_eV_per_atom": -0.424, "energy_above_hull_meV_per_atom": 0, "cohesive_energy_eV_per_atom": 3.67, "band_gap_eV": 0.6, "gap_is_direct": false, "least_direct_gap_eV": 0.76, "density_g_per_cm3": 8.38, "volume_Å3_per_atom": 25.86, "magnetic_order": "none", "formation_energy_with_spin_orbit_eV_per_atom": -0.367, "band_gap_with_spin_orbit_eV": 0.55, "least_direct_gap_with_spin_orbit_eV": 0.74, "dimensions_of_bonding": 2, "is_polar": false, "nearest_neighbours_Å": {"Rh–Br": 2.64, "Rh–Po": 2.65}, "neighbours": {"Rh": "3 Br (1 at 2.64 and 2 at 2.67 Å) and 3 Po (2 at 2.65 and 1 at 2.67 Å)", "Po": "3 Rh (2 at 2.65 and 1 at 2.67 Å)", "Br": "3 Rh (1 at 2.64 and 2 at 2.67 Å) [BrRh₃ trigonal pyramid]"}, "shortest_distances_of_other_pairs_Å": {"Po–Po": 3.52, "Rh–Rh": 3.81}, "lowest_mixture_of_other_formulas": [{"formula": "RhPo2", "space_group": "P-3m1", "share_of_atoms": 0.5, "formation_energy_eV_per_atom": -0.271, "structure_is_by_analogy": true}, {"formula": "RhBr3", "space_group": "C2/m", "share_of_atoms": 0.444, "formation_energy_eV_per_atom": -0.563, "structure_is_from": "the Materials Project"}, {"formula": "Rh", "share_of_atoms": 0.056}], "energy_above_that_mixture_meV_per_atom": -38}, "structure": {"cell": {"a": 13.54, "b": 3.808, "c": 6.889, "beta": 119.09}, "sites": [["Rh", "4i", 0.2501, 0, 0.2459], ["Po", "4i", 0.1328, 0, 0.4642], ["Br", "4i", 0.3729, 0, 0.0434]], "relaxed_in": "r²SCAN+rVV10", "before_relaxation": {"source": "a calculated one, made by putting other elements into a structure from the Materials Project or the Crystallography Open Database, with its cell estimated from like compounds, by learned potentials and a fit to DFT's volumes", "space_group": "C2/m", "cell": {"a": 13.978, "b": 3.81, "c": 6.835, "beta": 116.49}, "sites": [["Rh", "4i", 0.2489, 0, 0.2441], ["Po", "4i", 0.1365, 0, 0.4758], ["Br", "4i", 0.3682, 0, 0.0322]]}}, "notes_on_the_results": {"notes": ["With a gap as narrow as this crystal's, r²SCAN+rVV10 can put the wrong valley lowest, as it does in Ge.", "Through its 3 Br, Rh shares edges with 2 Rh, and corners with 2 Rh (Rh–Br–Rh 91°). That count leaves out Po.", "The strongest bonds, judged by their lengths, form layers, and the shortest contact between those is Br–Br at 3.77 Å.", "The formation energy is relative to fcc Rh, simple cubic Po and solid Br₂.", "The relaxed crystal is itself among the listed phases, one built by analogy with a form of RhTeCl.", "No moments survive from a start with parallel spins.", "The band gap is indirect, from a point near k = (0.99, 0, −0.44) to a point near k = (0.38, 0.26, 0.3). The least direct gap lies at a point near k = (0.92, 0, −0.5). Here k is in the reciprocal axes of the conventional cell.", "Spin–orbit coupling changes the gap by at most a third, and on average narrows the direct gaps by under a third of the least one, so the bands are taken not to be inverted by it.", "In our tests on compounds of Rh, Ir, Pd, Pt or Au with oxygen or a halogen, so narrow a gap in r²SCAN+rVV10 was typically 45 to 65% narrower than HSE06's, which may itself be too wide."]}, "run_times": {"relaxation_and_ground_state": ["Our DFT code, r²SCAN+rVV10 single point, 3 runs (6 atoms): from 15 s (96 k-points) to 50 s (60 k-points, spin-polarised) on 4 vCPUs (Intel Xeon), summing to 1.8 min.", "Our DFT code, r²SCAN+rVV10 relaxation, 2 runs (6 atoms): 32 s (240 k-points, 4 steps) and 1.7 min (120 k-points, 20 steps) on 16 vCPUs (Intel Xeon).", "Our DFT code, r²SCAN+rVV10 single point with band energies (6 atoms, 144 k-points, bands at 216 k-points): 12 s on 16 vCPUs (Intel Xeon).", "Our DFT code, r²SCAN+rVV10 single point with band energies, 2 runs (6 atoms, 144 k-points): 16 s (bands at 37 k-points) and 25 s (bands at 23 k-points) on 4 vCPUs (Intel Xeon).", "Our DFT code, r²SCAN+rVV10+SOC single point with band energies, 2 runs (6 atoms, 96 k-points): 32 s (bands at 15 k-points) and 4.3 min (with a search for the band edges over many further k-points) on 16 vCPUs (Intel Xeon).", "Together these used 2.1 vCPU-hours."]}}